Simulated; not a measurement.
{"formula": "KBi2", "space_group": "Fd-3m", "property": "plasma frequency and Fermi velocity", "method": {"name": "r²SCAN+rVV10", "program": "The DFT code and BoltzTraP2 26.3.1", "known_error": "In our tests on 28 metals, its plasma frequencies missed the measured ones by 13% in the median and were mostly too high, most of all in the magnets Fe and FeSn, at 1.7 and 2.6 times the measured."}, "notes": ["BoltzTraP2 interpolated the bands from 104 irreducible k-points. The sums over the Fermi surface are at 300 K, without spin–orbit coupling. The plasma frequency is Drude's, unscreened. All electrons are taken to have one mean free path λ, which isn't calculated. Correlations that make electrons heavier are left out."], "caution": "The crystal's structure or ground state is in some doubt; see the notes after the results.", "structure": {"origin_choice": 2, "cell": {"a": 9.459}, "sites": [["K", "8a", 0.125, 0.125, 0.125], ["Bi", "16d", 0.5, 0.5, 0.5]], "relaxed_in": "r²SCAN+rVV10", "starting_structure": "a calculated one from the Materials Project"}, "values": {"plasma_frequency_eV": 6.82, "rms_fermi_velocity_1e5_m_per_s": 12.6, "resistivity_times_mean_free_path_1e-16_ohm_m2": 13.9}, "ground_state": {"method": "r²SCAN+rVV10", "program": "dft", "energy_above_hull_meV_per_atom": 0, "magnetic_order": "none"}, "notes_on_the_results": {"notes": ["On their own k-mesh, these sums have 0.40 states per eV and atom at the Fermi level.", "The remaining notes are on the crystal's structure and ground state.", "Learned potentials relaxed some other structures of this formula and put them higher, and DFT didn't calculate them, so one may still be lower."]}, "run_times": {"this_property": ["r²SCAN+rVV10 single point with band energies, 5 runs (6 atoms): from 8 s (6×6×6 k-mesh, bands at 20 k-points) to 15 s (6×6×6 k-mesh, bands at 104 k-points) on 4 vCPUs (AMD EPYC), summing to 52 s.", "r²SCAN+rVV10 single point with band energies, 3 runs (6 atoms, 432 k-points): from 6 s (bands at 104 k-points) to 19 s (bands at 320 k-points) on 16 vCPUs (AMD EPYC), summing to 37 s.", "BoltzTraP2, band interpolation and Boltzmann transport, 3 runs (6 atoms, 4 bands): from 9 s (45 irreducible k-points) to 13 s (20 irreducible k-points) on 4 vCPUs (AMD EPYC), summing to 34 s.", "Together these used 16 vCPU-minutes."]}}